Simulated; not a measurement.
{"film": "amorphous In–Ga–Zn oxide (In:Ga:Zn = 5:1:6)", "defect": "an oxygen vacancy", "method": "Plane-wave PAW DFT in VASP 6.6.1, with the potentials In_d, Ga_d_GW, Zn, O and H, at 450 eV, in a periodic amorphous cell of about 72 metal atoms, made self-consistent at the one k-point (¼, ¼, ¼). Each run begins with a rough one in PBEsol, which in a charged cell gives a BRMIX warning, as it starts from neutral atoms. Every run is a single point at a structure that r²SCAN relaxed in our DFT code, in a cell that a learned potential had quenched. A defect's structure is a minimum from a search about one site. It needn't be the lowest there, nor its charge the stable one. The cell has one defect for about 100 O, and a uniform background cancels any charge. Its O are matched to the perfect film's by the least movement, which also names any vacant site, and a distance from the defect is from the nearest of that site and its H. The O K edge is the absorption of X-rays by one O's 1s electron, in the dipole approximation, as the mean of three polarisations. The cell is made self-consistent, without spin, with a whole 1s electron or half of one taken from that O and from the cell, in the meta-GGA r²SCAN or LAK. With that density held, the empty levels are found at four special k-points. A line's energy is its level, plus the cost in total energy of the whole hole in the same functional, plus one constant for each method, which puts crystalline ZnO's highest peak at 537.6 eV, the median of seven published spectra, which span 1.1 eV. Lines are Gaussians, 1 eV wide at half height, and there are no vibrations or excitations of a second electron. Everything is for 528 to 548 eV. The edge is where the cross-section first reaches 0.25 Mb, the mean energy is weighted by it, and a peak is a maximum that stands out by 3% of the highest. An initial-state shift is the depth of r²SCAN's 1s level with no hole, less the mean in the perfect cell. For that, the levels of the half of the atoms that lie furthest from the defect are aligned with the perfect cell's. The O is the hydroxyl's, or at a vacancy the one within 4 Å whose level the vacancy changes most, up or down. It's compared with the O at the same site of the perfect film. A film's spectrum would be the mean over all its O. In, Ga and Zn count as bonded to O within 2.65, 2.35 and 2.5 Å, and to H within 2.45, 2.2 and 2.25, and H to O within 1.3.", "film's_making": "The film is modelled by 7 cubic, periodic and stoichiometric cells of 162 atoms, with no surface and no hydrogen of their own. A learned potential cooled each from a melt, at 10 K/ps from 1,900 to 700 K, at no pressure. 1 more of this film's cells was dropped for beginning to crystallise. r²SCAN relaxed the cells to zero pressure, though a cube keeps a shear stress of about 1 GPa, and aged them: it put a vacancy (neutral, and +2) or a proton at each O, or a hydride beside each metal atom, relaxed, undid that and relaxed again, and kept any form that was over 0.04 eV lower with no O–O or metal–metal bond. A wider search can still find lower ones. A sputtered or ALD film isn't made so, and its structure may differ.", "known_errors": "At three sites in r²SCAN with a whole hole, a 3×3×3 mesh in place of the four k-points changed the cross-section by 1% on average, and moved the edge and peaks by at most 0.1 eV, though a faint peak can come or go. No larger cell was tried, and no second code has repeated a spectrum.", "lab_check": "Six measured peaks of crystalline β-Ga₂O₃, In₂O₃ and Mg(OH)₂ were compared with our nearest ones. On the scale that we had fixed beforehand, from the highest peaks of ZnO and MgO, r²SCAN's with a whole hole were 1.0 eV off on average, or 30% of the peaks' spacing, which misses our bar of 15%. That matched different peaks of MgO, so after seeing the spectra we set the scale here on ZnO alone. On it the miss is 0.5 eV (15%) with a whole hole in either functional, which is no fresh test. Half a hole does as well on the oxides, but gives no separate first peak in the hydroxide. The heights weren't checked, and we found no measured spectrum of a film like these or of a defect.", "series": "O K edges: oxygen vacancies in amorphous In–Ga–Zn oxide (In:Ga:Zn = 5:1:6)", "cell": {"name": "cell 2, site 109", "atoms_with_no_defect": "In30 Ga6 Zn36 O90", "side_Å": 12.76, "film's_density_g/cm³": 6.14}, "charge": "0", "metals_about_the_vacant_site_in_the_perfect_film": "InGaZn2", "atoms_within_4_Å_of_the_defect_or_described_below,_by_their_numbers_in_this_cell,_xyz_in_Å": "the vacant site: 0.00 0.00 0.00; Ga 31: -0.63 1.31 0.27; In 29: 1.93 0.46 0.01; Zn 68: 0.20 -0.59 2.05; O 139: -1.76 0.34 1.31; O 109: -1.29 1.47 -1.52; Zn 42: -1.30 -0.27 -2.42; O 115: 2.10 -1.23 1.57; Zn 46: -0.81 -2.78 -0.10; O 74: -0.46 -2.38 1.72; O 116: 1.78 1.40 -2.00; O 89: -1.20 -2.13 -1.86; O 120: 2.71 -1.12 -1.30; O 151: -0.92 3.05 0.87; O 130: 2.00 2.25 1.68; Zn 52: 0.26 2.55 -2.33; Zn 36: 2.05 -0.28 -3.03; O 141: 0.28 -0.72 -3.67; O 110: 0.54 0.40 3.74; O 138: 0.96 -3.78 -0.12; Zn 67: -3.62 0.95 1.18; Zn 66: 1.53 -3.23 1.76", "about_this_form": ["In r²SCAN this form's highest filled level lies 0.3 to 0.7 eV under the conduction edge. "], "O": "atom 109", "is": "the most changed O within 4 Å", "neighbours_(and_how_many_O_each_metal_has)": "Ga at 1.91 Å (3 O), Zn at 1.96 Å (4 O), Zn at 2.02 Å (4 O), Zn at 2.05 Å (4 O)", "from_the_defect_Å": 2.48, "in_the_perfect_film": "Ga at 1.85 Å (4 O), Zn at 1.94 Å (4 O), Zn at 1.99 Å (5 O)", "moved_from_there_Å": 0.5, "initial-state_shift_in_r²SCAN_eV": 0.52, "of_which_the_change_from_the_perfect_film_eV": 0.73, "absorption_in_the_perfect_film": {"cross-section_in_Mb_at_every_0.5_eV_from_528_eV": {"r²SCAN, whole hole": "0.00 0.00 0.00 0.00 0.00 0.01 0.04 0.08 0.16 0.29 0.50 0.70 1.01 1.38 1.42 1.11 0.82 0.67 0.66 0.65 0.59 0.63 0.73 0.70 0.61 0.54 0.52 0.51 0.46 0.39 0.35 0.31 0.27 0.24 0.23 0.25 0.28 0.31 0.32 0.31 0.31", "r²SCAN, half a hole": "0.00 0.00 0.00 0.00 0.02 0.03 0.06 0.09 0.17 0.30 0.42 0.56 0.86 1.24 1.41 1.30 1.07 0.91 0.86 0.75 0.71 0.82 0.93 0.89 0.79 0.75 0.75 0.69 0.58 0.50 0.44 0.38 0.31 0.28 0.28 0.31 0.35 0.36 0.36 0.35 0.33", "LAK, whole hole": "0.00 0.00 0.00 0.00 0.00 0.02 0.05 0.10 0.17 0.31 0.52 0.74 1.06 1.36 1.34 1.03 0.76 0.63 0.64 0.63 0.57 0.62 0.70 0.67 0.58 0.52 0.49 0.49 0.44 0.38 0.33 0.30 0.26 0.23 0.23 0.25 0.28 0.30 0.30 0.30 0.31"}, "peaks_in_eV_(and_Mb)": {"r²SCAN, whole hole": "534.8 (1.46), 539.1 (0.73)", "r²SCAN, half a hole": "535.0 (1.41), 539.1 (0.93)", "LAK, whole hole": "534.7 (1.40), 539.1 (0.70)"}, "edge_eV": {"r²SCAN, whole hole": 532.39, "r²SCAN, half a hole": 532.32, "LAK, whole hole": 532.33}, "mean_energy_eV": {"r²SCAN, whole hole": 538.29, "r²SCAN, half a hole": 538.62, "LAK, whole hole": 538.24}}, "absorption_with_the_defect": {"cross-section_in_Mb_at_every_0.5_eV_from_528_eV": {"r²SCAN, whole hole": "0.00 0.00 0.00 0.00 0.00 0.00 0.02 0.05 0.10 0.22 0.47 0.79 0.95 1.01 1.05 1.11 1.14 1.11 0.95 0.80 0.68 0.64 0.59 0.55 0.57 0.54 0.45 0.37 0.33 0.32 0.36 0.39 0.39 0.38 0.37 0.36 0.35 0.35 0.33 0.31 0.34", "r²SCAN, half a hole": "0.00 0.00 0.00 0.00 0.01 0.03 0.05 0.08 0.14 0.29 0.52 0.71 0.81 0.89 1.01 1.13 1.29 1.34 1.20 1.01 0.92 0.85 0.77 0.78 0.78 0.69 0.57 0.47 0.39 0.41 0.46 0.47 0.47 0.45 0.44 0.42 0.41 0.38 0.35 0.38 0.44", "LAK, whole hole": "0.00 0.00 0.00 0.00 0.00 0.01 0.02 0.05 0.11 0.24 0.52 0.81 0.94 1.00 1.04 1.08 1.09 1.04 0.88 0.75 0.65 0.61 0.56 0.53 0.55 0.51 0.43 0.36 0.32 0.32 0.36 0.38 0.37 0.36 0.35 0.35 0.34 0.34 0.32 0.31 0.34"}, "peaks_in_eV_(and_Mb)": {"r²SCAN, whole hole": "536.1 (1.14), 543.6 (0.39)", "r²SCAN, half a hole": "536.3 (1.35), 543.7 (0.47)", "LAK, whole hole": "536.0 (1.09), 543.5 (0.38)"}, "edge_eV": {"r²SCAN, whole hole": 532.59, "r²SCAN, half a hole": 532.4, "LAK, whole hole": 532.51}, "mean_energy_eV": {"r²SCAN, whole hole": 538.56, "r²SCAN, half a hole": 538.78, "LAK, whole hole": 538.51}}, "change_from_the_perfect_film_eV": {"edge": {"r²SCAN, whole hole": 0.2, "r²SCAN, half a hole": 0.09, "LAK, whole hole": 0.19}, "mean energy": {"r²SCAN, whole hole": 0.27, "r²SCAN, half a hole": 0.16, "LAK, whole hole": 0.27}}, "run_times": ["r²SCAN ground state, with core levels and field gradients, in VASP, 2 runs (161 to 162 atoms): 599 to 957 s each on 16 vCPUs (AMD EPYC).", "r²SCAN single point with a core hole, and its absorption at that density, in VASP, 2 runs (161 to 162 atoms): 1,287 to 1,871 s each on 16 vCPUs (AMD EPYC, Intel Xeon).", "r²SCAN single point with half a core hole, and its absorption at that density, in VASP, 2 runs (161 to 162 atoms): 1,297 to 2,527 s each on 16 vCPUs (AMD EPYC, Intel Xeon).", "LAK single point with a core hole, and its absorption at that density, in VASP, 2 runs (161 to 162 atoms): 2,584 to 2,616 s each on 16 vCPUs (AMD EPYC).", "LAK ground state, with core levels and field gradients, in VASP, 2 runs (161 to 162 atoms): 936 to 1,069 s each on 16 vCPUs (AMD EPYC)."]}